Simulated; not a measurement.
{"formula": "C8H16N4O2", "space_group": "P2_1/c", "property": "electric field gradients and quadrupole couplings", "method": {"name": "r²SCAN+rVV10", "program": "dft", "known_error": "In our tests on 74 crystals, 83 quadrupole couplings of various elements lay typically 10% from the measured ones, and within 25% four times in five, though small ones can be far off."}, "notes": ["The gradients are for atoms at rest. Vzz is the tensor's principal value of largest size. A coupling is the size of eQVzz/h, for the isotope's tabulated quadrupole moment Q (Stone, IAEA, INDC(NDS)-0833, 2021). A site's number counts its element's sites in the structure's order.", "Our tests had no ²H, and no ¹⁴N in a molecule. Where water or a CH₃, NH₃ or NH₄ group turns, a measured coupling is an average, and can be far smaller.", "The remaining notes are on the crystal's structure and ground state.", "In a crystal of molecules, the gap in r²SCAN+rVV10 was typically 35 to 45% narrower than by G₀W₀ in our tests."], "caution": "Some of these results are doubtful; see the notes after them.", "structure": {"cell": {"a": 9.67, "b": 6.339, "c": 7.732, "beta": 112.16}, "sites": [["C", "4e", 0.0928, 0.0048, 0.2661], ["C", "4e", 0.2168, 0.1663, 0.339], ["C", "4e", 0.2655, 0.7369, 0.286], ["C", "4e", 0.3936, 0.607, 0.8562], ["H", "4e", -0.0073, 0.0773, 0.1657], ["H", "4e", 0.068, 0.5619, 0.8825], ["H", "4e", 0.1873, 0.213, 0.92], ["H", "4e", 0.2335, 0.245, 0.2209], ["H", "4e", 0.2487, 0.6642, 0.4059], ["H", "4e", 0.2911, 0.6149, 0.2029], ["H", "4e", 0.4145, 0.5365, 0.7377], ["H", "4e", 0.489, 0.2243, 0.9135], ["O", "4e", 0.1326, 0.6608, 0.6683], ["N", "4e", 0.3532, 0.0616, 0.4595], ["N", "4e", 0.4714, 0.2141, 0.5265]], "relaxed_in": "r²SCAN+rVV10", "starting_structure": "a measured one from the Crystallography Open Database"}, "values": {"sites": {"C1": {"Vzz_1e21_V_per_m2": 3.88, "asymmetry": 0.3}, "C2": {"Vzz_1e21_V_per_m2": 2.21, "asymmetry": 0.23}, "C3": {"Vzz_1e21_V_per_m2": 3.69, "asymmetry": 0.4}, "C4": {"Vzz_1e21_V_per_m2": -2.06, "asymmetry": 0.8}, "H1": {"Vzz_1e21_V_per_m2": 2.71, "asymmetry": 0.06, "isotope": "2H", "quadrupole_coupling_size_MHz": 0.187, "highest_NQR_line_MHz": 0.143}, "H2": {"Vzz_1e21_V_per_m2": 2.57, "asymmetry": 0.07, "isotope": "2H", "quadrupole_coupling_size_MHz": 0.178, "highest_NQR_line_MHz": 0.136}, "H3": {"Vzz_1e21_V_per_m2": 2.72, "asymmetry": 0.04, "isotope": "2H", "quadrupole_coupling_size_MHz": 0.188, "highest_NQR_line_MHz": 0.143}, "H4": {"Vzz_1e21_V_per_m2": 2.54, "asymmetry": 0.05, "isotope": "2H", "quadrupole_coupling_size_MHz": 0.175, "highest_NQR_line_MHz": 0.134}, "H5": {"Vzz_1e21_V_per_m2": 2.55, "asymmetry": 0.08, "isotope": "2H", "quadrupole_coupling_size_MHz": 0.176, "highest_NQR_line_MHz": 0.136}, "H6": {"Vzz_1e21_V_per_m2": 2.55, "asymmetry": 0.07, "isotope": "2H", "quadrupole_coupling_size_MHz": 0.176, "highest_NQR_line_MHz": 0.135}, "H7": {"Vzz_1e21_V_per_m2": 2.42, "asymmetry": 0.04, "isotope": "2H", "quadrupole_coupling_size_MHz": 0.168, "highest_NQR_line_MHz": 0.127}, "H8": {"Vzz_1e21_V_per_m2": 3.27, "asymmetry": 0.18, "isotope": "2H", "quadrupole_coupling_size_MHz": 0.226, "highest_NQR_line_MHz": 0.18}, "O": {"Vzz_1e21_V_per_m2": -18.7, "asymmetry": 0.88, "isotope": "17O", "quadrupole_coupling_size_MHz": 11.5, "highest_NQR_line_MHz": 3.11}, "N1": {"Vzz_1e21_V_per_m2": -12.1, "asymmetry": 0.46, "Vzz_axis": "at 77° to its shortest bond (to N)", "isotope": "14N", "quadrupole_coupling_size_MHz": 5.99, "highest_NQR_line_MHz": 5.18}, "N2": {"Vzz_1e21_V_per_m2": -11.9, "asymmetry": 0.44, "Vzz_axis": "at 65° to the line to its nearest atom, an H", "isotope": "14N", "quadrupole_coupling_size_MHz": 5.87, "highest_NQR_line_MHz": 5.05}}}, "ground_state": {"method": "r²SCAN+rVV10", "program": "dft", "energy_above_hull_meV_per_atom": 266, "magnetic_order": "none"}, "notes_on_the_results": {"notes": ["By Löwdin's projections, N1's p orbital along the axis of Vzz holds 1.67 electrons, and the two across it 1.08 each on average; N2's p orbital along the axis of Vzz holds 1.73 electrons, and the two across it 1.12 each on average. These counts move charge from anions to cations, so they compare only between sites with like neighbours, and to about 0.03 electron. In our tests such counts followed large changes of a gradient, but not always those of about 10%.", "Where the asymmetry is near 1, Vzz's sign and axis say little.", "The remaining notes are on the crystal's structure and ground state.", "Another structure of this formula, a measured one (COD 2218069) in space group Pnma, made of separate C₄H₈ON₂ molecules, lies 180 meV per atom below the crystal."]}, "run_times": {"this_property": ["r²SCAN+rVV10 single point with electric field gradients (60 atoms, 100 k-points): 15 s on 16 vCPUs (Intel Xeon).", "r²SCAN+rVV10 single point (60 atoms, 100 k-points): 31 s on 16 vCPUs (Intel Xeon).", "Together these used 12 vCPU-minutes."]}}